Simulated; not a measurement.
{"formula": "Y3Ir7B2", "space_group": "R-3m", "property": "plasma frequency and Fermi velocity", "method": {"name": "r²SCAN", "program": "The DFT code and BoltzTraP2 26.3.1", "known_error": "In our tests on 28 metals, its plasma frequencies missed the measured ones by 13% in the median and were mostly too high, most of all in the magnets Fe and FeSn, at 1.7 and 2.6 times the measured."}, "notes": ["BoltzTraP2 interpolated the bands from 819 irreducible k-points. The sums over the Fermi surface are at 300 K, without spin–orbit coupling. The plasma frequency is Drude's, unscreened. All electrons are taken to have one mean free path λ, which isn't calculated. Correlations that make electrons heavier are left out."], "values": {"plasma_frequency_eV": 2.3, "rms_fermi_velocity_1e5_m_per_s": 1.89, "resistivity_times_mean_free_path_1e-16_ohm_m2": 19.3, "lowest_plasma_frequency_eV": 2.25, "highest_plasma_frequency_eV": 2.41, "resistivity_times_mean_free_path_along_best_axis_1e-16_ohm_m2": 17.9, "resistivity_times_mean_free_path_along_worst_axis_1e-16_ohm_m2": 20.1}, "structure": {"cell": {"a": 5.386, "c": 22.487}, "sites": [["Y", "3a", 0, 0, 0], ["Y", "6c", 0, 0, 0.1436], ["Ir", "3b", 0, 0, 0.5], ["Ir", "18h", 0.1665, 0.8335, 0.4026], ["B", "6c", 0, 0, 0.3352]], "relaxed_in": "r²SCAN", "starting_structure": "a calculated one from the Alexandria database"}, "ground_state": {"method": "r²SCAN", "program": "dft", "energy_above_hull_meV_per_atom": 32, "magnetic_order": "none"}, "notes_on_the_results": {"notes": ["The plasma frequency is 2.25 eV in the ab plane and 2.41 along c, with a root mean square of 2.30. On their own k-mesh, these sums have 0.89 states per eV and atom at the Fermi level.", "The resistivity times λ is 20.1 × 10⁻¹⁶ Ω m² in the ab plane and 17.9 along c, with a harmonic mean of 19.3."]}, "run_times": {"this_property": ["r²SCAN single point with band energies (12 atoms, 256 k-points, bands at 58 k-points): 21 s on 4 vCPUs (AMD EPYC).", "r²SCAN single point with band energies, 6 runs (12 atoms, 256 k-points): from 10 s (bands at 132 k-points) to 31 s (bands at 819 k-points) on 16 vCPUs, summing to 2.0 min.", "BoltzTraP2, band interpolation and Boltzmann transport, 4 runs (12 atoms, 7 bands): from 3 s (58 irreducible k-points) to 5 s (819 irreducible k-points) on 4 vCPUs (AMD EPYC), summing to 16 s.", "Together these used 35 vCPU-minutes."]}}